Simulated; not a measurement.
{"formula": "TlNiSbS3", "space_group": "P2_1/m", "property": "magnetic ground state among collinear orders", "method": {"name": "r²SCAN+rVV10", "program": "dft", "known_error": "On insulators without a U in our tests, it told rightly whether a magnet has a net moment or is an antiferromagnet in 124 of 135, missed measured ordered moments by 0.4 μB on average, and gave an order to 9 of 22 that really have none. Its competing phases and elements may have used any of our builds. Put on one zero, their energies agreed within 0.13 meV per atom in nine of ten, but about one magnetic run in fifty ended in another state."}, "notes": ["The moments are spins alone, and a site's is that within a sphere whose radius is about 0.4 of its atom's shortest bond.", "A label such as S1 counts that element's sites, in the structure's order.", "The values with spin–orbit coupling rest on a further run, with no atom moved and the spins started along c. All the others leave it out.", "r²SCAN's large moments can open a gap in a chalcogenide or pnictide of Fe, Co or Ni that is really a metal, as FeSe is, though a real gap may also be over twice as wide."], "caution": "Some of these results are doubtful; see the notes after them.", "values": {"magnetic_order": "antiferromagnetic", "kind_of_order_is_decided_in_this_method": true, "net_moment_μB_per_formula_unit": 0.0, "site_moments_μB": {"Ni": [0.98, -0.98], "S1": [0.09, -0.09], "S2": [0.08, -0.08]}, "with_spin_orbit": {"sizes_of_spin_moments_μB": {"Ni": 0.97}}, "without_it_on_the_same_k_points": {"sizes_of_spin_moments_μB": {"Ni": 0.98}}, "list_of_orders": [{"order": "the ground state's order (spins opposed in half of the Ni–Ni pairs at 2.63 Å, half at 7.84 Å and half at 8.18 Å)", "energy_meV_per_magnetic_atom": -4.5}, {"order": "spins opposed in none of the Ni–Ni pairs at 2.63 Å, none at 7.84 Å and all at 8.18 Å", "energy_meV_per_magnetic_atom": -3.8}, {"order": "spins opposed in none of the Ni–Ni pairs at 2.63 Å, all at 7.84 Å and all at 8.18 Å", "energy_meV_per_magnetic_atom": -3.2}, {"order": "spins opposed in none of the Ni–Ni pairs at 2.63 Å, all at 7.84 Å and none at 8.18 Å", "energy_meV_per_magnetic_atom": -0.7}, {"order": "parallel spins", "energy_meV_per_magnetic_atom": 0}, {"order": "spins opposed in all of the Ni–Ni pairs at 2.63 Å, all at 7.84 Å and none at 8.18 Å", "energy_meV_per_magnetic_atom": 40}]}, "structure": {"cell": {"a": 8.72, "b": 3.874, "c": 8.924, "beta": 96.18}, "sites": [["Tl", "2e", 0.167, 0.25, 0.1215], ["Ni", "2e", 0.5556, 0.25, 0.0871], ["Sb", "2e", 0.1777, 0.25, 0.6158], ["S", "2e", 0.5343, 0.25, 0.8344], ["S", "2e", 0.8055, 0.25, 0.1807], ["S", "2e", 0.8968, 0.25, 0.6178]], "relaxed_in": "r²SCAN+rVV10", "starting_structure": "a calculated one from the Alexandria database"}, "ground_state": {"method": "r²SCAN+rVV10", "program": "dft", "energy_above_hull_meV_per_atom": 99}, "notes_on_the_results": {"notes": ["By their coarse meshes of k-points, the list's energies can be several meV off.", "Spins are opposed in half of the Ni–Ni pairs at 2.61 Å. The spins form alternating (012) layers, 2.9 Å apart.", "This is the lowest state found from 11 collinear starts. The list's distances and energies, per Ni, are from rougher runs with fewer k-points, on the structure relaxed from parallel spins. With the two compared states relaxed and with the full k-points, this state lies 13.7 meV per Ni below parallel spins. The list leaves out further states, from +4.6 up.", "In its magnetic order, a distortion strains the crystal by up to 0.5% and shifts atoms by up to 0.02 Å, which is averaged out in the structure that is given."]}}